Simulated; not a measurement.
{"formula": "Ba6N3HBr2", "space_group": "P-3m1", "property": "band gap", "method": {"name": "HSE06, without phonons or spin–orbit coupling, but for the values that name the coupling", "program": "dft", "known_error": "In our tests on 150 semiconductors to which it gave 1 to 4 eV, HSE06 missed the measured gap by 0.3 eV on average, and was up to about 1 eV too narrow in ionic ones."}, "notes": ["HSE06's band edges were sought on its k-mesh, at points where the ground state's bands lie at or near their edges, and where its own levels pointed to a narrower gap. So a place that symmetry doesn't fix is usually taken from those bands, and is only rough.", "Coordinates of k are in the reciprocal axes of the conventional cell."], "structure": {"cell": {"a": 4.07, "c": 22.581}, "sites": [["Ba", "2c", 0, 0, 0.2859], ["Ba", "2d", "1/3", "2/3", 0.0652], ["Ba", "2d", "1/3", "2/3", 0.5835], ["N", "1a", 0, 0, 0], ["N", "2d", "1/3", "2/3", 0.3507], ["H", "1b", 0, 0, 0.5], ["Br", "2d", "1/3", "2/3", 0.8245]], "relaxed_in": "r²SCAN+rVV10", "starting_structure": "a calculated one, made by putting other elements into a structure from the Materials Project or the Crystallography Open Database and relaxing it with the learned potential PET-OMat"}, "values": {"band_gap_eV": 1.94, "gap_type": "indirect", "valence_top_at": "L", "conduction_bottom_at": "M", "least_direct_gap_eV": 1.97, "least_direct_gap_at": "near k = (0.47, 0, 0.21)", "band_gap_with_spin_orbit_eV": 1.93}, "ground_state": {"method": "r²SCAN+rVV10", "program": "dft", "energy_above_hull_meV_per_atom": 9, "band_gap_eV": 1.25, "magnetic_order": "none"}, "notes_on_the_results": {"notes": ["At their nearest, the two edges' k-points lie 0.14 Å⁻¹ apart.", "The gap with spin–orbit coupling is HSE06's, less the 0.01 eV that the coupling takes from the gap in r²SCAN on this structure."]}, "run_times": {"this_property": ["HSE06 single point with band energies (12 atoms, 98 k-points, bands at 5 k-points): 21 s on 16 vCPUs (AMD EPYC).", "r²SCAN single point, 2 runs (12 atoms): 11 s (36 k-points) and 12 s (144 k-points) on 4 vCPUs (Intel Xeon).", "r²SCAN single point with band energies, 3 runs (12 atoms, 36 k-points): from 14 s (bands at 33 k-points) to 18 s (bands at 15 k-points) on 4 vCPUs (Intel Xeon), summing to 46 s.", "r²SCAN+SOC single point with band energies (12 atoms, 36 k-points, with a search for the band edges over many further k-points): 5 s on 16 vCPUs (AMD EPYC).", "Together these used 12 vCPU-minutes.", "Of these, the runs added for a study of the band edges with spin–orbit coupling (methods run: r²SCAN, r²SCAN+SOC) used 5.9 vCPU-minutes.", "A calculation may also rest on runs that weren't added for it."]}}